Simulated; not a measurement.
{"formula": "ZnS", "space_group": "P6_3mc", "property": "point defect", "of": {"defect": "Li on Zn's site", "site": ["Zn", "2a", 0, 0, 0]}, "method": {"name": "r²SCAN supercell at one k-point, searched from several starting structures in PBEsol, corrected for its size, and set against HSE06's band edges", "program": "VASP 6.6.1, with our DFT code for the band edges and the permittivity, and pydefect 0.10.1 for the correction", "known_error": "Twenty-four acceptors' levels were 0.26 eV from measured ones on average, and mostly too deep, and localised holes were up to 0.8 eV too deep; formation energies were 0.5 eV off for Schottky and Frenkel pairs, nearly all in halides, and a like calculation of neutral oxygen vacancies was 0.8 eV off."}, "notes": ["Only the nearest neighbours are listed, so longer bonds may be left out. An element's sites are numbered in the order in which the structure lists them. HSE06 often makes so wide a gap too narrow, by a few tenths of an eV or, in the widest, by over 2 eV, so levels may lie further from one edge or both than is given, and one just inside the true gap may be missed. The edges' error also passes into the formation energies of charged states, and of those with a shallow or localised carrier.", "The remaining notes are on the crystal's structure and ground state.", "The gap in r²SCAN is typically 20 to 30% too narrow, by our tests."], "caution": "Some of these results are doubtful; see the notes after them.", "structure": {"cell": {"a": 3.81, "c": 18.689}, "sites": [["Zn", "2a", 0, 0, 0], ["Zn", "2b", "1/3", "2/3", 0.1668], ["Zn", "2b", "1/3", "2/3", 0.8332], ["S", "2a", 0, 0, 0.1251], ["S", "2b", "1/3", "2/3", 0.2916], ["S", "2b", "1/3", "2/3", 0.9581]], "relaxed_in": "r²SCAN", "starting_structure": "a calculated one from the Materials Project"}, "values": {"host_band_gap_eV": 3.39, "stable_charges": [0, -1], "further_charges_may_be_stable": true, "transition_levels": [{"charges": "0/-1", "above_valence_band_eV": null, "below_conduction_band_eV": null}], "formation_energy_with_fermi_level_at_valence_band_top_eV": {"+1": 1.4, "0": null, "-1": 1.53}, "formation_energy_with_fermi_level_in_mid_gap_eV": -0.16, "growth_for_these_energies": {"favours_the_defect": "most", "chemical_potentials_from_elements_at_0_K_eV": {"Li": -2.27, "Zn": -1.96}, "in_equilibrium_with": ["elemental S", "solid Li₂S from the Materials Project"]}, "unpaired_electrons": {"0": 1, "-1": 0}}, "ground_state": {"method": "r²SCAN", "program": "our DFT code", "energy_above_hull_meV_per_atom": 0, "magnetic_order": "none"}, "notes_on_the_results": {"notes": ["Charges from +1 to −1 were calculated, in a supercell of 84 atoms whose images lie 10.1 Å apart. There, at one mean-value k-point, away from Γ, VASP relaxed 38 defect structures with PBEsol, and then, with r²SCAN, the best at each charge that the defect held. A relaxation stops, often at its first step in the second functional, once it is predicted to gain under 4 meV more in the first or 8 meV in the second, and that gain is counted. One that runs out of steps may have up to 50 meV left. The size correction (after Kumagai and Oba) uses a static permittivity of 8.4 to 8.6 by axis. Each of three sites of Zn had its own search through the charges. The numbers here are for the site Zn1, on which the defect costs least in r²SCAN, to within 0.05 eV, at a charge of 0.", "Aligned by the mean electrostatic potential, HSE06's valence-band top lies 0.46 eV below r²SCAN's, and its conduction-band bottom 0.20 eV above r²SCAN's, whose gap is 2.73 eV with the supercell's settings. Unless it is said below, a deep level stays put while those edges move, so its depth changes by that edge's shift.", "With r²SCAN, VASP also ran the states that are stable or nearly so in a larger supercell, of 192 atoms whose images lie 15.2 Å apart, but at a charge of 0, a carrier that was held in the first cell didn't stay localised there. So they all keep the first cell's energies, of which that state's is less sure than usual. In the larger cell the trapped hole kept 16% of its orbital on its leading atom, against 26% in the first. So it isn't settled that the hole traps itself, and its trapped structure may come from the first cell's small size.", "It isn't known whether the defect can turn positive.", "At a charge of −1, it has 4 S at 2.37 Å, where Zn had 4 S at 2.34 Å. At a charge of 0 the defect has the localised hole. 26% of its orbital is on one S, with 25% in all on three more S nearby. The first S's 3 bonds to Zn, of 2.29 Å, lengthen by 0.02 Å, and its bond to Li, of 2.37 Å, lengthens by 0.33 Å. The S moves 0.21 Å relative to those neighbours.", "At a charge of +1 it or the atoms near it can rearrange, but the best such structure that was found misses being stable by 0.24 eV where it comes nearest: it has 4 S at 2.24 to 2.38 Å, where Zn had 4 S at 2.34 Å, and lies 0.5 Å off the site, and 2 S atoms have moved 0.9 Å off their sites, and two S have formed a bond of 2.13 Å.", "The following capture's numbers are only for information, and aren't settled, since the energy of one of its two charges isn't. At a charge of 0 the defect can capture an electron from the conduction-band bottom, which frees 3.01 eV. The atoms then move, by 2.2 amu^½ Å in mass-weighted distance, and give 0.38 eV to phonons, so the emission peaks at 2.63 eV. Of that relaxation, 0.09 eV is the correction for the cell's size, mostly for the ions' polarisation beyond it. The motion and its forces are only those within the cell. By the forces that set off that motion, the phonons' mean energy is 33 meV, and so the Huang–Rhys factor is 11. That makes the band 0.26 eV wide at half its height in the cold, and 0.35 eV at 300 K. The two states' parabolas cross 4.6 eV up, which is the classical barrier to capture without light. Any error in HSE06's gap passes into these energies.", "The levels on the other sites are only for information, and are from r²SCAN's energies, counted from HSE06's valence-band top. On Zn3 it costs as much in mid-gap, and has (0/−1) at 0.37 eV. On Zn2 it costs 0.01 eV more in mid-gap, and has (0/−1) at 0.39 eV.", "At a charge of 0 the hole was trapped only in the first supercell, so it may be shallow, and that charge's energy and levels aren't settled.", "These numbers aren't settled, and are only for information. With the Fermi level at the valence-band top, the formation energy came out at 1.15 eV at a charge of 0. A localised carrier's energy is from an orbital of the distorted cell without it, and moves with its band edge from r²SCAN to HSE06. Counted from the valence-band top, the runs put the level (0/−1) at 0.38 eV.", "With the Fermi level less than 1.86 eV below the conduction-band bottom its energy is below zero, so it would form until it had pushed the Fermi level back.", "Another form of this crystal is 1 meV per atom lower, so this one may be unstable to a distortion that this supercell can't hold."]}, "run_times": {"this_property": ["Our DFT code, r²SCAN single point (12 atoms, 72 k-points): 22 s on 4 vCPUs (Intel Xeon).", "Our DFT code, HSE06 single point (12 atoms, 72 k-points): 31 s on 16 vCPUs (AMD EPYC).", "Our DFT code, r²SCAN single point with band energies (12 atoms, 128 k-points, bands at 4 k-points): 31 s on 4 vCPUs (Intel Xeon).", "Our DFT code, r²SCAN DFPT Γ-point phonons, permittivity and Born charges with their ground state (12 atoms, 98 k-points, further k-points of its own for the field's response): 44 s on 16 vCPUs (AMD EPYC).", "pydefect, finite-size charge corrections, 50 runs: 2 to 6 s each on 4 vCPUs, summing to 1.9 min.", "Its runs, timed or not, include those on the perfect crystal, and any on an element, but not those behind its hull of competing phases."]}}